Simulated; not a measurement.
{"formula": "Ag6SiF12", "space_group": "R-3", "property": "relaxed structure and formation energy", "method": {"name": "r²SCAN", "program": "dft", "known_error": "On oxides and halides in our tests, it missed measured formation enthalpies by 0.07 eV per atom and volumes by 1% on average. Its competing phases and elements may have used any of our builds. Put on one zero, their energies agreed within 0.13 meV per atom in nine of ten, but about one magnetic run in fifty ended in another state."}, "notes": ["A learned potential took the relaxation's first steps, and DFT finished it. No distortion of lower symmetry was looked for, except any that an order of spins or orbitals brings, so the crystal may be unstable against one.", "The hull is built from a list of measured and predicted phases of these elements, in the same method. Most of those were relaxed by a learned potential and then loosely by DFT, which in a few left the potential's cell as it was.", "In our tests the cohesive energies of 22 transition metals missed by 0.4 eV per atom on average, and a compound carries its elements' errors in proportion.", "The states at the Fermi level are averaged over about 0.1 eV.", "A label such as F1 counts that element's sites, in the structure's order.", "The formation energy is relative to fcc Ag, diamond Si and F₂ molecules.", "Our list of phases has no other structure of this formula, so none was compared.", "Without a U, r²SCAN can turn an insulating oxide or halide with moments into a metal.", "r²SCAN can give a metal moments that are too large, or that the real one lacks, and can choose the wrong order."], "caution": "Some of these results are doubtful; see the notes after them.", "structure": {"cell": {"a": 9.944, "c": 9.574}, "sites": [["Ag", "18f", 0.044, 0.2471, 0.6547], ["Si", "3a", 0, 0, 0], ["F", "18f", 0.0241, 0.2343, 0.3992], ["F", "18f", 0.0597, 0.1605, 0.8986]], "relaxed_in": "r²SCAN", "before_relaxation": {"source": "a calculated one from the Open Quantum Materials Database", "space_group": "R-3", "cell": {"a": 9.841, "c": 9.425}, "sites": [["Ag", "18f", 0.0446, 0.2477, 0.6549], ["Si", "3a", 0, 0, 0], ["F", "18f", 0.0259, 0.2335, 0.4006], ["F", "18f", 0.0576, 0.1627, 0.8966]]}}, "values": {"formation_energy_eV_per_atom": -1.825, "energy_above_hull_meV_per_atom": 9, "cohesive_energy_eV_per_atom": 3.53, "band_gap_eV": 0.0, "states_at_fermi_level_per_eV_per_atom": 0.4, "unenhanced_sommerfeld_coefficient_mJ_per_K2_per_mol_of_atoms": 0.95, "density_g_per_cm3": 5.49, "volume_Å3_per_atom": 14.38, "magnetic_order": "ferromagnetic", "kind_of_order_is_decided_in_this_method": false, "net_moment_μB_per_formula_unit": 2.0, "dimensions_of_bonding": 3, "is_polar": false, "nearest_neighbours_Å": {"Si–F": 1.7, "Ag–F": 2.16}, "neighbours": {"Ag": "7 F (2 at 2.16 to 2.17 and 5 at 2.44 to 2.89 Å, the nearest two 171° apart)", "Si": "6 F at 1.70 Å [SiF₆ octahedron]", "F1": "4 Ag (2 at 2.16 to 2.17 and 2 at 2.44 to 2.45 Å, the nearest two 117° apart)", "F2": "1 Si at 1.70 Å and 3 Ag (1 at 2.52, 1 at 2.67 and 1 at 2.89 Å)"}, "shortest_distances_of_other_pairs_Å": {"Ag–Ag": 3.67, "Ag–Si": 3.7}, "lowest_mixture_of_other_formulas": [{"formula": "Ag2SiF6", "space_group": "C2/m", "share_of_atoms": 0.474, "formation_energy_eV_per_atom": -2.465, "structure_is_from": "Alexandria"}, {"formula": "Ag3F4", "space_group": "I-42d", "share_of_atoms": 0.368, "formation_energy_eV_per_atom": -1.241, "structure_is_by_analogy": true}, {"formula": "AgF2", "space_group": "Pbca", "share_of_atoms": 0.158, "formation_energy_eV_per_atom": -1.328, "structure_is_from": "the Materials Project"}], "energy_above_that_mixture_meV_per_atom": 9}, "notes_on_the_results": {"notes": ["Through its 7 F, Ag shares edges with 8 Ag and 1 Si, and corners with 2 Ag and 1 Si. Through its 6 F, Si shares edges with 6 Ag, and corners with 6 Ag.", "The relaxed crystal is itself among the listed phases, one from OQMD.", "The magnetic order is undecided, since the lowest states are too close to rank with confidence.", "Its Fermi level lies about 0.3 eV below a gap of about 1.7 eV, with 2 holes between them for every 19 atoms."]}, "run_times": {"relaxation_and_ground_state": ["The learned potential PET-MAD, first guess at the structure, which DFT may not use (19 atoms): 24 s on 4 vCPUs (AMD EPYC).", "r²SCAN single point, 2 runs (19 atoms): 19 s (5×5×5 k-mesh, light settings) and 21 s (54 k-points, spin-polarised) on 4 vCPUs (AMD EPYC).", "r²SCAN single point, 12 runs (spin-polarised, light settings): from 12 s to 64 s (both of those: 19 atoms, 5×5×5 k-mesh) on 16 vCPUs (AMD EPYC), summing to 6.0 min.", "r²SCAN relaxation, 4 runs (spin-polarised): from 24 s (19 atoms, 325 k-points, 2 steps) to 53 s (38 atoms, 162 k-points, 5 steps) on 16 vCPUs (AMD EPYC), summing to 2.3 min.", "r²SCAN single point with band energies, 2 runs (19 atoms, 324 k-points, spin-polarised): 24 s (bands at 18 k-points) and 79 s (bands at 156 k-points) on 16 vCPUs (AMD EPYC).", "Together these used 2.7 vCPU-hours."]}}